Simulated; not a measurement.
{"formula": "C12H8INO2", "space_group": "Fdd2", "property": "refractive index and optical absorption", "method": {"name": "r²SCAN+rVV10 by independent particles, moved to HSE06's gap, without excitons, local fields, phonons or spin–orbit coupling", "program": "dft", "known_error": "In our tests on three crystals of molecules or rare-gas atoms the refractive index was 6 to 9% too high, partly because their relaxed cells are denser than the measured ones."}, "notes": ["Local fields, which are strong in a molecule or a molecular ion, would lower the index most along its bonds, and can halve the birefringence, though they hardly changed a carbonate's. If p, d or f levels of I form a band edge, spin–orbit coupling mixes them, which can brighten a weak or forbidden transition, though not one that parity forbids, and can shrink the spread between polarisations.", "The onsets rest on HSE06's gap, which is too narrow in such crystals, and leave out excitons, which lower a real edge and so take back much of that error, or reverse it. In our two tests, that gap lay 0.3 and 0.4 eV above the measured edge of absorption.", "Coordinates of k are in the reciprocal axes of the conventional cell."], "caution": "The crystal's structure or ground state is in some doubt; see the notes after the results.", "structure": {"cell": {"a": 7.836, "b": 18.549, "c": 14.26}, "sites": [["C", "8a", 0, 0, 0], ["C", "8a", 0, 0, 0.103], ["C", "8a", 0, 0, 0.2974], ["C", "8a", 0, 0, 0.8039], ["C", "16b", 0.0128, 0.0653, 0.25], ["C", "16b", 0.0152, 0.0647, 0.1532], ["C", "16b", 0.0951, 0.0514, 0.8523], ["C", "16b", 0.0942, 0.0512, 0.9496], ["H", "16b", 0.0173, 0.1154, 0.2888], ["H", "16b", 0.0248, 0.1155, 0.1163], ["H", "16b", 0.079, 0.3407, 0.2365], ["H", "16b", 0.0806, 0.3414, 0.0649], ["O", "16b", 0.0125, 0.0581, 0.4399], ["N", "8a", 0, 0, 0.3989], ["I", "8a", 0, 0, 0.6566]], "relaxed_in": "r²SCAN+rVV10", "starting_structure": "a measured one from the Crystallography Open Database"}, "values": {"refractive_index_at_long_wavelengths": 2.0, "electronic_permittivity": 3.98, "refractive_index_at_589_nm": 2.19, "refractive_index_at_589_nm_by_polarisation": {"along a": 1.66, "along b": 1.99, "along c": 2.77}, "birefringence_at_long_wavelengths": 0.746, "birefringence_at_589_nm": 1.112, "abbe_number": null, "onset_of_direct_absorption_at_1_per_μm_eV": 2.69, "onset_above_band_gap_eV": 0.15, "onset_of_direct_absorption_at_10_per_μm_eV": 2.71, "direct_absorption_at_589_nm_per_μm": 0, "efficiency_of_an_ideal_solar_cell_0.5_μm_thick_by_direct_absorption_percent": 7.5}, "ground_state": {"method": "r²SCAN+rVV10", "program": "dft", "energy_above_hull_meV_per_atom": 388, "magnetic_order": "none"}, "notes_on_the_results": {"notes": ["Every transition is moved up by 0.70 eV, which makes the least direct gap 2.69 eV, as in HSE06. The band gap in HSE06 is 2.54 eV, and without phonons nothing is absorbed between the two.", "The transition across r²SCAN+rVV10's least direct gap, at a point near k = (0.12, 0.92, 1), is weak: its Kane energy 2|p|²/m is 0.99 eV, as a mean over polarisations (0.01 along a, 0.00 along b and 3.0 along c). That is summed over the 2 transitions within about 0.03 eV of the lowest. The first transition at that point whose mean Kane energy is 1 eV or more lies 1.87 eV higher. But absorption is strong just above that gap, so the transition across the least direct gap doesn't describe the edge.", "Some polarisation reaches 1 per μm at 2.69 eV, and at 3.54 eV all of them do, a spread of 0.85 eV. By axis, it is first reached at 2.92 eV along a, 3.44 eV along b and 2.69 eV along c. In between, the strongest absorption falls back to 0.00 per μm, at 3.36 eV.", "Up to 10 eV, the mean ε₂, smoothed by 0.1 eV, has 7 peaks, of which the lowest in energy and the most prominent are 5.5 at 3.0 eV, 3.4 at 5.3 eV, 4.4 at 6.1 eV and 4.2 at 7.3 eV.", "The mean index rises by 0.3529 from 656 to 486 nm, for an Abbe number of 3.4, which doesn't count, since the crystal absorbs at or near those wavelengths.", "Sunlight (AM1.5G) offers 5.7 mA/cm² above the band gap of 2.54 eV, of which a film 500 nm thick on a mirror, with no reflection at its front, absorbs 3.7 by direct transitions. With only the radiative loss of a perfect absorber with that gap, a film's efficiency would be 7.5%.", "The remaining notes are on the crystal's structure and ground state.", "Its volume ends 7% smaller than in the measured structure from which it began. The calculation leaves out thermal and zero-point expansion.", "In our tests on crystals of molecules, so narrow a gap in r²SCAN+rVV10 was typically 25 to 40% narrower than HSE06's, which may itself be too narrow."]}, "run_times": {"this_property": ["HSE06 single point with band energies (48 atoms, 3×3×3 k-mesh, bands at 6 k-points): 49 s on 16 vCPUs (AMD EPYC).", "r²SCAN+rVV10 single point with independent-particle optics (48 atoms, 32 k-points, 16-point k-mesh for the optics, 212 bands, k·p interpolation between the k-points): 48 s on 16 vCPUs (Intel Xeon).", "r²SCAN+rVV10 single point with independent-particle optics (48 atoms, 32 k-points, 1 k-point for the optics, 64 empty bands): 49 s on 16 vCPUs (Intel Xeon).", "Together these used 39 vCPU-minutes."]}}